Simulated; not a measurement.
{"formula": "TaRu6Ga5", "space_group": "Cmmm", "property": "relaxed structure and formation energy", "method": {"name": "r²SCAN", "program": "dft", "known_error": "On alloys and other crystals with few anions or none in our tests, it missed measured formation enthalpies by 0.05 eV per atom and volumes by 1.5% on average. Its competing phases and elements may have used any of our builds. Put on one zero, their energies agreed within 0.13 meV per atom in nine of ten, but about one magnetic run in fifty ended in another state."}, "notes": ["A learned potential took the relaxation's first steps, and DFT finished it. No distortion of lower symmetry was looked for, except any that an order of spins or orbitals brings, so the crystal may be unstable against one.", "The values with spin–orbit coupling rest on a further run, with no atom moved. All the others leave it out.", "The hull is built from a list of measured and predicted phases of these elements, in the same method. Most of those were relaxed by a learned potential and then loosely by DFT, which in a few left the potential's cell as it was.", "In our tests the cohesive energies of 22 transition metals missed by 0.4 eV per atom on average, and a compound carries its elements' errors in proportion.", "The states at the Fermi level are averaged over about 0.1 eV.", "A label such as Ru1 counts that element's sites, in the structure's order.", "The formation energy is relative to bcc Ta, hcp Ru and α-Ga.", "Our list of phases has no other structure of this formula, so none was compared."], "structure": {"cell": {"a": 4.285, "b": 12.778, "c": 6.059}, "sites": [["Ta", "2a", 0, 0, 0], ["Ru", "4l", 0, 0.5, 0.2579], ["Ru", "8n", 0, 0.1701, 0.2517], ["Ga", "2d", 0, 0, 0.5], ["Ga", "4i", 0, 0.3364, 0], ["Ga", "4j", 0, 0.335, 0.5]], "relaxed_in": "r²SCAN", "before_relaxation": {"source": "a calculated one from the Alexandria database", "space_group": "Cmmm", "cell": {"a": 4.328, "b": 12.917, "c": 6.109}, "sites": [["Ta", "2a", 0, 0, 0], ["Ru", "4l", 0, 0.5, 0.2575], ["Ru", "8n", 0, 0.1701, 0.2518], ["Ga", "2d", 0, 0, 0.5], ["Ga", "4i", 0, 0.3367, 0], ["Ga", "4j", 0, 0.3351, 0.5]]}}, "values": {"formation_energy_eV_per_atom": -0.456, "energy_above_hull_meV_per_atom": 0, "cohesive_energy_eV_per_atom": 5.45, "band_gap_eV": 0.0, "states_at_fermi_level_per_eV_per_atom": 0.66, "unenhanced_sommerfeld_coefficient_mJ_per_K2_per_mol_of_atoms": 1.55, "density_g_per_cm3": 11.37, "volume_Å3_per_atom": 13.82, "magnetic_order": "none", "formation_energy_with_spin_orbit_eV_per_atom": -0.455, "band_gap_with_spin_orbit_eV": 0.0, "states_at_fermi_level_with_spin_orbit_per_eV_per_atom": 0.66, "dimensions_of_bonding": 3, "is_polar": false, "nearest_neighbours_Å": {"Ru–Ga": 2.57, "Ta–Ru": 2.65}, "neighbours": {"Ta": "8 Ru at 2.65 Å and 6 Ga (4 at 2.99 and 2 at 3.03 Å)", "Ru1": "6 Ga (2 at 2.57, 2 at 2.60 and 2 at 2.61 Å), 2 Ta at 2.65 Å and 6 Ru (1 at 2.93, 4 at 3.05 and 1 at 3.13 Å)", "Ru2": "7 Ga at 2.59 to 2.64 Å, 1 Ta at 2.65 Å and 6 Ru (2 at 2.96, 1 at 3.01 and 3 at 3.05 Å)", "Ga1": "8 Ru (4 at 2.60 and 4 at 2.64 Å), 4 Ga at 3.01 Å and 2 Ta at 3.03 Å", "Ga2": "8 Ru (2 at 2.61, 2 at 2.62 and 4 at 2.63 Å), 2 Ta at 2.99 Å and 4 Ga (2 at 3.03 and 2 at 3.08 Å)", "Ga3": "8 Ru (2 at 2.57, 2 at 2.59 and 4 at 2.62 Å) and 6 Ga (2 at 3.01, 2 at 3.03 and 2 at 3.05 Å)"}, "lowest_mixture_of_other_formulas": [{"formula": "TaRu4Ga3", "space_group": "I4/mmm", "share_of_atoms": 0.667, "formation_energy_eV_per_atom": -0.514, "structure_is_from": "Alexandria"}, {"formula": "RuGa2", "space_group": "Fddd", "share_of_atoms": 0.25, "formation_energy_eV_per_atom": -0.439, "structure_is_from": "the Materials Project"}, {"formula": "Ru", "share_of_atoms": 0.083}], "energy_above_that_mixture_meV_per_atom": -3}, "notes_on_the_results": {"notes": ["The relaxed crystal is itself among the listed phases, one from Alexandria.", "No lower state came from starting with parallel or opposed spins."]}, "run_times": {"relaxation_and_ground_state": ["The learned potential PET-MAD, first guess at the structure, which DFT may not use (12 atoms): 19 s on 4 vCPUs (AMD EPYC).", "r²SCAN single point, 8 runs (12 atoms): from 13 s (192 k-points, light settings) to 35 s (192 k-points, spin-polarised, light settings) on 4 vCPUs (AMD EPYC), summing to 3.3 min.", "r²SCAN single point, 3 runs (spin-polarised, light settings): from 9 s (12 atoms, 192 k-points) to 15 s (24 atoms, 96 k-points) on 16 vCPUs (AMD EPYC), summing to 37 s.", "r²SCAN relaxation, 2 runs (12 atoms, 5 steps): 8 s (216 k-points) and 14 s (540 k-points) on 16 vCPUs (AMD EPYC).", "r²SCAN single point with band energies (12 atoms, 270 k-points, bands at 220 k-points): 15 s on 16 vCPUs (AMD EPYC).", "r²SCAN single point with density of states (12 atoms, 144 k-points, 1,152-point k-mesh for the density of states): 13 s on 16 vCPUs (AMD EPYC).", "r²SCAN+SOC single point with density of states (12 atoms, 144 k-points, 1,152-point k-mesh for the density of states): 40 s on 16 vCPUs (AMD EPYC).", "Together these used 48 vCPU-minutes."]}}